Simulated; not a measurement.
{"formula": "HfTiO4", "space_group": "I4_1/a", "property": "point defect", "of": {"defect": "interstitial H"}, "method": {"name": "r²SCAN supercell at one k-point, searched from several starting structures in PBEsol, corrected for its size, and set against HSE06's band edges", "program": "VASP 6.6.1, with our DFT code for the band edges and the permittivity, and pydefect 0.10.1 for the correction"}, "notes": ["Charges from +1 to −1 were calculated, in a supercell of 96 atoms whose images lie 9.9 Å apart. There, at one mean-value k-point, away from Γ, VASP relaxed ten defect structures with PBEsol, and then, with r²SCAN, the best at each charge that the defect held. A relaxation stops, often at its first step in the second functional, once it is predicted to gain under 4 meV more in the first or 8 meV in the second, and that gain is counted. One that runs out of steps may have up to 50 meV left. The size correction (after Kumagai and Oba) uses a static permittivity of 16 to 34 by axis.", "The remaining notes are on the crystal's structure and ground state.", "In a wide-gap oxide of Ti, V, Nb, Ta, Mo or W, the gap in r²SCAN is typically 0 to 15% below the measured edge of absorption, by our tests."], "caution": "Some of these results are doubtful; see the notes after them.", "values": {"host_band_gap_eV": 4.97, "stable_charges": [1, 0, -1], "transition_levels": [{"charges": "+1/0", "above_valence_band_eV": 3.88, "below_conduction_band_eV": 1.09, "kind": "electron localised at the defect"}, {"charges": "0/-1", "above_valence_band_eV": null, "below_conduction_band_eV": null}], "formation_energy_with_fermi_level_at_valence_band_top_eV": {"+1": -1.91, "0": 1.97, "-1": 6.19}, "formation_energy_with_fermi_level_in_mid_gap_eV": 0.57, "growth_for_these_energies": {"favours_the_defect": "most", "chemical_potentials_from_elements_at_0_K_eV": {"H": -0.71}, "in_equilibrium_with": ["H₂ gas at 1000 K and 1 bar"]}, "unpaired_electrons": {"+1": 0, "0": 1, "-1": 0}, "capture_of_a_carrier": {"charge_before": 0, "captures": "hole", "zero_phonon_line_eV": 3.88, "relaxation_energy_eV": 0.81, "mean_phonon_energy_meV": 81, "huang_rhys_factor": 10.0, "classical_barrier_to_nonradiative_capture_eV": 2.91, "emission_peak_if_radiative_eV": 3.07, "emission_width_at_300_K_eV": 0.63}}, "structure": {"origin_choice": 2, "cell": {"a": 4.944, "c": 10.421}, "sites": [["Hf", "4a", 0, 0.25, 0.125], ["Ti", "4b", 0, 0.25, 0.625], ["O", "16f", 0.1862, 0.0172, 0.2885]], "relaxed_in": "r²SCAN", "starting_structure": "a calculated one from the Alexandria database"}, "ground_state": {"method": "r²SCAN", "program": "our DFT code", "energy_above_hull_meV_per_atom": 19, "magnetic_order": "none"}, "notes_on_the_results": {"notes": ["Aligned by the mean electrostatic potential, HSE06's valence-band top lies 0.67 eV below r²SCAN's, and its conduction-band bottom 0.64 eV above r²SCAN's, whose gap is 3.66 eV with the supercell's settings. These values leave out spin–orbit coupling, which hardly changes the ground state's gap. Unless it is said below, a deep level stays put while those edges move, so its depth changes by that edge's shift.", "At the level (+1/0) the electron is localised on a single Ti (one with 6 O neighbours). Its energy is taken from the orbital that it fills, in the distorted cell with that orbital empty, since r²SCAN would spread it out, and moves with the conduction-band bottom from r²SCAN to HSE06. The level (0/−1) isn't settled, since if the localised electron comes out too deep, it comes out too near the conduction band. The crossing (+1/−1) doesn't depend on that, and lies 4.05 eV above the valence-band top.", "At a charge of +1, it has 1 O at 0.99 Å. At a charge of −1, it has 2 Ti at 1.87 to 2.07 Å, 5 O at 2.05 to 2.26 Å and 1 Hf at 2.11 Å. At a charge of 0 the defect has the localised electron. 86% of its orbital is on one Ti. The Ti's 6 bonds to O, of 1.81 to 2.40 Å, change by between −0.08 and +0.15 Å.", "At a charge of 0 the defect can capture a hole from the valence-band top, which frees 3.88 eV. The atoms then move, by 2.0 amu^½ Å in mass-weighted distance, and give 0.81 eV to phonons, so the emission peaks at 3.07 eV. Of that relaxation, 0.28 eV is the correction for the cell's size, mostly for the ions' polarisation beyond it. The motion and its forces are only those within the cell. By the forces that set off that motion, the phonons' mean energy is 81 meV, and so the Huang–Rhys factor is 10.0. That makes the band 0.60 eV wide at half its height in the cold, and 0.63 eV at 300 K. The two states' parabolas cross 2.9 eV up, which is the classical barrier to capture without light. Any error in HSE06's gap passes into these energies. Stiff modes rule the phonons' mean energy, so the Huang–Rhys factor is a lower bound. The hole is taken from its band's edge, though by this method it first traps itself in this crystal, by 0.51 eV, which would lower the zero-phonon line by as much. In our tests in GaN, this method's emission peaks were 0.15 to 0.9 eV too low.", "By this method an electron also traps itself in the perfect crystal, by 0.65 eV, so no more than the rest of its depth binds it to the defect.", "These numbers aren't settled, and are only for information. Counted from the valence-band top, the runs put the level (0/−1) at 4.22 eV.", "H₂ is taken as no richer than at 1000 K and 1 bar, and all else is at 0 K. Steam and hydrogen's other gaseous compounds are counted only as solids at 0 K, so in a crystal that hydrogen reduces easily the true formation energy is higher. With the Fermi level less than 1.91 eV above the valence-band top its energy is below zero, so it would form until it had pushed the Fermi level back.", "The charge 0 is stable by only 0.18 eV, which is within this method's error, so it may not be stable at all. Only its likeliest places were calculated, so a lower one may have been missed. Only the nearest neighbours are listed, so longer bonds may be left out. In such a compound of Ti, HSE06's gap may be too wide as well as too narrow, and the levels' depths err with it. The edges' error also passes into the formation energies of charged states, and of those with a shallow or localised carrier."], "on_the_method": {"known_error": "This sort of defect wasn't checked systematically, but donors' levels deeper than 0.1 eV were 0.4 eV from measured ones on average, and anion vacancies' 0.6 eV; formation energies were 0.5 eV off for Schottky and Frenkel pairs, nearly all in halides, and a like calculation of neutral oxygen vacancies was 0.8 eV off."}}, "run_times": {"this_property": ["Our DFT code, r²SCAN single point (12 atoms, 75 k-points): 7 s on 4 vCPUs (Intel Xeon).", "Our DFT code, HSE06 single point with band energies (12 atoms, 4×4×4 k-mesh, bands at 3 k-points): 39 s on 16 vCPUs (AMD EPYC).", "Our DFT code, r²SCAN single point with band energies (12 atoms, 147 k-points, bands at 4 k-points): 9 s on 4 vCPUs (AMD EPYC).", "Our DFT code, r²SCAN DFPT Γ-point phonons, permittivity and Born charges with their ground state (12 atoms, 75 k-points, further k-points of its own for the field's response): 19 s on 16 vCPUs (AMD EPYC).", "pydefect, finite-size charge corrections, 18 runs: 2 to 4 s each on 4 vCPUs (AMD EPYC), summing to 51 s.", "Its runs, timed or not, include those on the perfect crystal, and any on an element, but not those behind its hull of competing phases."]}}